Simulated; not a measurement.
{"formula": "PbCo2SbO6", "space_group": "R3", "property": "refractive index and optical absorption", "method": {"name": "r²SCAN+U by independent particles, moved to HSE06's gap, without excitons, local fields, phonons or spin–orbit coupling", "program": "dft", "known_error": "We have no test on magnets, and in our tests on 54 other crystals with direct gaps over 1.2 eV, it missed the refractive index measured below the gap by 3% on average."}, "notes": ["In a magnet one shift for all transitions is crude, and those within an ion's own shell, which colour many such crystals, are missing. If p, d or f levels of Pb and Sb form a band edge, spin–orbit coupling mixes them, which can brighten a weak or forbidden transition, though not one that parity forbids.", "Spin–orbit coupling, which is left out, narrows the band gap by an estimated 0.09 eV, and may move the onsets by as much.", "The onsets share the error of HSE06's gap. In our tests on 44 magnetic insulators of 3d metals, HSE06 missed the measured gap, mostly an edge of absorption, by 0.7 eV on average, and was usually too wide.", "The remaining notes are on the crystal's structure and ground state.", "In our tests on oxides, the gap in r²SCAN with a U missed measured ones by 0.5 eV on average, and was about as often too wide as too narrow.", "r²SCAN+U can choose the wrong magnetic order, or give one to a crystal that really has none."], "structure": {"cell": {"a": 5.177, "c": 17.758}, "sites": [["Pb", "3a", 0, 0, 0], ["Co", "3a", 0, 0, 0.1741], ["Co", "3a", 0, 0, 0.8242], ["Sb", "3a", 0, 0, 0.5064], ["O", "9b", 0.006, 0.6798, 0.2292], ["O", "9b", 0.0126, 0.3689, 0.7798]], "relaxed_in": "r²SCAN+U (U = 2.3 eV on Co)", "starting_structure": "a calculated one from the Alexandria database"}, "values": {"refractive_index_at_long_wavelengths": 2.11, "electronic_permittivity": 4.44, "refractive_index_at_589_nm": 2.19, "refractive_index_at_589_nm_by_polarisation": {"across c": 2.2, "along c": 2.17}, "birefringence_at_long_wavelengths": 0.024, "birefringence_at_589_nm": 0.029, "abbe_number": 18, "onset_of_direct_absorption_at_1_per_μm_eV": 3.63, "onset_above_band_gap_eV": 0.06, "onset_of_direct_absorption_at_10_per_μm_eV": 3.77, "direct_absorption_at_589_nm_per_μm": 0, "efficiency_of_an_ideal_solar_cell_0.5_μm_thick_by_direct_absorption_percent": 0.8}, "ground_state": {"method": "r²SCAN+U", "program": "dft", "energy_above_hull_meV_per_atom": 64, "magnetic_order": "antiferromagnetic"}, "notes_on_the_results": {"notes": ["Every transition is moved up by 0.97 eV, which makes the least direct gap 3.60 eV, as in HSE06. The band gap in HSE06 is 3.57 eV, and without phonons nothing is absorbed between the two.", "The transition across r²SCAN+U's least direct gap is weak: its Kane energy 2|p|²/m is 0.03 eV, as a mean over polarisations (0.04 across c and 0.00 along c). That is summed over the 2 transitions within about 0.03 eV of the lowest. The first transition at that point whose mean Kane energy is 1 eV or more lies 0.85 eV higher.", "The polarisations' onsets lie close together: their spread, from where one reaches 1 per μm to where all do, is 0.02 eV.", "Up to 11 eV, the mean ε₂, smoothed by 0.1 eV, has peaks of 2.6 at 4.0 eV and 5.8 at 6.7 eV."]}, "run_times": {"this_property": ["HSE06 single point with band energies (40 atoms, 18 k-points, bands at 7 k-points, spin-polarised): 4.7 min on 32 vCPUs (Intel Xeon).", "r²SCAN+U single point with independent-particle optics, 2 runs (40 atoms, 128 k-points, spin-polarised): 1.7 h (1 k-point for the optics, 102 empty bands) and 2.7 h (158 empty bands, k·p interpolation between the k-points) on 16 vCPUs (Intel Xeon).", "Together these used 73 vCPU-hours."]}}